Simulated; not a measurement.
{"material": "amorphous Nb₆₆Ti₂₁Ta₁₃ oxide", "family": "optical oxide films and glasses", "design": {"base": "Nb", "second": "Ti", "second_percent": 21, "third": "Ta", "third_percent": 13, "fourth": null, "fourth_percent": 0}, "nominal_atomic_percent": {"Nb": 19.44, "O": 70.54, "Ta": 3.83, "Ti": 6.19}, "method": "One cell of this glass, which learned potentials quenched from the melt and DFT then relaxed. One cell's values scatter about the glass's. Springs kept the hot anions from pairing. So fast a quench leaves more disorder than a real glass has, and the composition may really crystallise or unmix. VASP then calculated the cells in r²SCAN+rVV10 at one k-point, without spin. A cell counts as relaxed if no force is over 0.15 eV/Å. A learned potential proposes how the ions follow a strain or a field, and directions in which it slides are pinned. That can leave one cell's modulus a fifth too high. The moduli are Voigt's averages, an upper bound. Neighbours are counted within 1.32 times the cation's usual distance to its three nearest anions, and their means are over the cations. The mean bond length averages each kind of bond's median. The formation energy is from the elements' crystals and molecules, whose runs had their own cutoff and k-meshes, with no correction. The electrons' responses are plain r²SCAN's. The spectrum is of independent electrons on a finer mesh, with the empty bands raised by HSE06's shift. Tauc's line is fitted where α is 30,000 to 200,000 per cm, and no gap is given where it ends well below the cells' lowest transitions. The index is at 633 nm, from ε∞ in a finite field, with that spectrum's dispersion.", "check_against_measurements": {"summary": "Against measurements on dense films and bulk glasses of oxides and oxynitrides, this method's mean error, and its root-mean-square error in a change, were: density 1% low and 5% (45 cases); Young's modulus 18% low and 21% (29 cases); index 1% high and 3% (34 cases); dielectric constant κ 3% low and 37% (76 cases); Tauc gap 13% low and 23% (31 cases, and 1 with no value). Over amorphous materials of all sorts, they were 1% high and 2% for 50 bond lengths, and 1% high and 13% for 53 coordination numbers. No formation energy or thermal conductivity was compared.", "properties": {"density": {"bar": "met", "least_change_taken_as_resolved": "12%"}, "Young's modulus": {"bar": "missed, with an error in a change of 21% (23% among films), against a bar of 11% and 64% for predicting no change", "least_change_taken_as_resolved": "26%"}, "refractive index": {"bar": "missed, with an error in a change of 4.1% among films, against a bar of 3.5% and 19% for predicting no change", "least_change_taken_as_resolved": "7%"}, "dielectric constant κ": {"bar": "missed, with an error in a change of 37% (45% among films), against a bar of 15% and 90% for predicting no change", "least_change_taken_as_resolved": "57%"}, "Tauc gap": {"bar": "missed, with an error in a change of 23%, against a bar of 9% and 39% for predicting no change", "least_change_taken_as_resolved": "26%"}, "mean bond length": {"bar": "missed, with an error in a change of 2.7% among films, against a bar of 2% and 22% for predicting no change", "least_change_taken_as_resolved": "4%"}, "mean coordination number": {"bar": "missed, with an error in a change of 13% (15% among films), against a bar of 10% and 69% for predicting no change", "least_change_taken_as_resolved": "17%"}}}, "atoms_in_the_cell": {"Nb": 20, "O": 72, "Ta": 4, "Ti": 6}, "density_g_per_cm3": 4.562, "youngs_modulus_gpa": 60.005, "mean_coordination": 5.567, "mean_bond_length_angstrom": 1.953, "formation_energy_ev_per_atom": -2.935, "bulk_modulus_gpa": 51.449, "shear_modulus_gpa": 22.98, "failures": [], "structure_from_the_learned_potential": {"cubic_cell_side_angstrom": 11.462, "positions_angstrom": {"Nb": [[7.486, 8.202, 5.713], [0.781, 11.338, 2.184], [4.603, 4.176, 10.088], [5.436, 10.942, 6.787], [9.604, 7.838, 0.103], [0.308, 3.95, 5.487], [2.676, 1.268, 5.182], [9.354, 4.382, 3.325], [9.392, 4.12, 11.458], [0.76, 7.323, 8.957], [1.716, 9.302, 4.918], [3.245, 6.341, 5.872], [6.537, 1.465, 11.108], [0.788, 3.573, 1.87], [10.604, 1.783, 8.03], [1.206, 4.069, 9.935], [10.015, 10.839, 5.131], [6.96, 9.638, 0.339], [5.24, 2.194, 2.952], [4.388, 7.491, 11.373]], "O": [[1.96, 7.491, 4.839], [2.96, 8.695, 11.329], [10.53, 0.497, 9.4], [6.251, 2.153, 4.451], [3.049, 7.064, 1.658], [8.768, 2.183, 7.411], [6.744, 3.424, 6.85], [3.478, 2.357, 3.996], [4.071, 6.01, 4.115], [6.685, 0.708, 6.948], [9.051, 5.984, 0.034], [10.679, 2.554, 0.471], [10.812, 4.798, 1.723], [6.095, 8.235, 10.883], [11.461, 9.555, 5.594], [1.767, 4.979, 5.707], [3.088, 3.961, 9.111], [1.119, 9.318, 2.84], [4.369, 4.948, 6.603], [2.719, 9.676, 6.409], [11.053, 11.301, 0.753], [5.527, 6.467, 1.691], [2.263, 6.957, 7.486], [1.734, 3.477, 0.117], [3.583, 9.286, 3.567], [4.604, 10.099, 8.306], [8.635, 9.569, 11.041], [10.748, 0.532, 6.664], [8.612, 3.644, 1.792], [5.627, 10.496, 4.966], [11.173, 6.396, 7.697], [6.761, 9.275, 6.952], [8.621, 0.69, 5.112], [1.169, 1.696, 2.275], [4.154, 5.504, 11.295], [1.287, 2.263, 5.887], [11.214, 3.371, 3.706], [3.95, 0.738, 6.427], [4.674, 0.303, 2.78], [0.728, 2.573, 8.881], [8.418, 5.065, 7.927], [10.727, 11.265, 3.514], [4.857, 2.628, 11.026], [8.259, 5.932, 3.306], [4.833, 3.915, 2.361], [1.612, 6.042, 9.944], [6.627, 1.944, 9.248], [10.789, 3.736, 7.047], [6.506, 8.262, 3.874], [9.481, 2.835, 9.611], [10.734, 7.88, 9.988], [10.357, 5.352, 5.082], [6.001, 11.157, 11.017], [6.974, 10.395, 2.101], [6.41, 1.872, 1.515], [4.177, 7.463, 9.437], [1.89, 11.329, 4.24], [4.837, 9.092, 1.458], [9.008, 7.43, 6.524], [8.578, 3.349, 4.63], [10.964, 4.667, 10.349], [6.017, 4.747, 8.929], [7.625, 3.773, 10.756], [10.764, 8.04, 1.331], [8.358, 0.983, 11.377], [6.746, 6.387, 5.936], [1.746, 8.943, 8.874], [2.355, 10.822, 1.277], [7.868, 8.012, 1.363], [4.401, 7.715, 6.537], [8.758, 9.473, 4.916], [2.156, 4.576, 2.513]], "Ta": [[2.733, 8.991, 1.824], [7.813, 3.376, 8.741], [5.383, 10.077, 3.142], [3.464, 8.565, 8.046]], "Ti": [[6.097, 5.096, 7.012], [6.997, 7.029, 2.573], [10.133, 0.998, 11.124], [7.66, 2.057, 5.72], [9.735, 5.807, 6.83], [3.897, 5.517, 2.448]]}}, "structure_relaxed_by_dft": {"cubic_cell_side_angstrom": 11.354, "positions_angstrom": {"Nb": [[7.472, 8.194, 5.669], [0.806, 11.256, 2.311], [4.685, 3.944, 10.028], [5.051, 10.884, 6.694], [9.543, 7.792, 11.186], [0.074, 4.18, 5.67], [2.463, 1.413, 5.087], [9.193, 4.32, 3.364], [9.279, 4.11, 0.05], [0.708, 7.099, 8.52], [1.886, 9.079, 4.765], [3.259, 6.019, 5.642], [6.384, 1.57, 11.101], [0.769, 3.595, 1.901], [10.39, 1.709, 8.124], [1.232, 3.998, 9.866], [10.016, 10.7, 5.265], [6.929, 9.638, 0.235], [5.202, 2.219, 2.98], [4.447, 7.383, 11.202]], "O": [[1.947, 7.269, 4.636], [3.052, 8.665, 11.059], [10.561, 0.511, 9.577], [6.133, 2.051, 4.52], [3.034, 7.028, 1.495], [8.458, 1.924, 7.67], [6.918, 3.62, 6.808], [3.436, 2.421, 3.927], [4.145, 6.121, 3.931], [6.278, 0.799, 6.938], [8.918, 5.954, 11.319], [10.574, 2.512, 0.603], [10.659, 4.79, 1.703], [6.139, 8.165, 10.7], [0.244, 9.473, 5.59], [1.861, 4.746, 5.729], [3.155, 3.787, 9.087], [1.15, 9.22, 2.793], [4.468, 4.535, 6.08], [3.23, 9.311, 6.116], [10.819, 11.128, 1.032], [5.539, 6.525, 1.574], [2.263, 6.876, 7.127], [1.713, 3.388, 0.185], [3.586, 9.184, 3.406], [4.518, 9.897, 8.263], [8.604, 9.559, 10.787], [10.658, 0.387, 6.849], [8.475, 3.619, 1.783], [5.476, 10.567, 4.87], [11.165, 5.89, 7.269], [6.529, 9.225, 6.749], [8.531, 0.586, 5.355], [1.101, 1.76, 2.48], [4.231, 5.365, 11.19], [1.012, 2.336, 5.671], [11.085, 3.643, 3.812], [3.553, 0.756, 6.46], [4.588, 0.361, 2.637], [0.676, 2.613, 8.746], [8.517, 5.156, 8.285], [10.668, 11.269, 3.693], [4.654, 2.569, 11.296], [8.097, 5.898, 3.262], [4.985, 3.985, 2.416], [1.606, 5.953, 9.604], [6.083, 2.361, 9.266], [10.385, 3.379, 6.924], [6.481, 8.245, 3.882], [9.349, 2.908, 9.649], [10.518, 7.62, 9.484], [9.92, 5.398, 5.14], [5.904, 11.121, 10.864], [6.958, 10.334, 2.032], [6.469, 1.827, 1.608], [4.21, 7.195, 9.305], [1.937, 11.202, 4.203], [4.832, 9.082, 1.345], [9.05, 7.766, 6.854], [8.439, 3.184, 4.563], [10.942, 4.623, 10.376], [5.9, 4.879, 8.741], [7.399, 3.748, 10.748], [10.872, 8.017, 0.877], [8.207, 0.986, 11.199], [7.265, 6.244, 6.031], [1.801, 8.686, 8.628], [2.274, 10.802, 1.197], [7.935, 8.019, 1.281], [4.682, 6.964, 6.701], [8.813, 9.303, 4.854], [2.198, 4.604, 2.467]], "Ta": [[2.752, 8.966, 1.622], [7.682, 3.474, 8.715], [5.353, 10.071, 3.066], [3.543, 8.279, 7.908]], "Ti": [[5.89, 5.22, 6.9], [7.003, 7.08, 2.481], [10.001, 0.941, 11.239], [7.502, 1.972, 5.831], [9.264, 6.021, 6.848], [3.924, 5.488, 2.291]]}}, "run_times": ["melt and quench on the learned potential PET-MAD-S 1.6 (with VASP's single points, to correct its pressure), 6 runs (98 to 102 atoms): 8,943 to 10,201 s each on 4 vCPUs (AMD EPYC).", "r²SCAN+rVV10 relaxation in VASP, 6 runs (98 to 102 atoms): 450 to 1,408 s each on 16 vCPUs (AMD EPYC).", "r²SCAN response to a field in VASP, 4 runs (98 to 102 atoms): 1,976 to 4,496 s each on 16 vCPUs (AMD EPYC, Intel Xeon).", "r²SCAN response to a field in VASP (again, by damped steps, as the Born charges had missed their sum rule), 3 runs (102 atoms): 3,196 to 7,719 s each on 16 vCPUs (AMD EPYC, Intel Xeon).", "r²SCAN+rVV10 force constants in VASP, 4 runs (98 to 102 atoms): 721 to 1,144 s each on 16 vCPUs (AMD EPYC).", "r²SCAN+rVV10 elastic constants in VASP, 5 runs (102 atoms): 966 to 1,979 s each on 16 vCPUs (AMD EPYC, Intel Xeon).", "HSE06 levels in VASP, 4 runs (98 to 102 atoms): 207 to 313 s each on 16 vCPUs (AMD EPYC, Intel Xeon).", "r²SCAN optical spectrum in VASP, 4 runs (98 to 102 atoms): 556 to 1,155 s each on 16 vCPUs (AMD EPYC, Intel Xeon).", "r²SCAN+rVV10 elastic constants in VASP, with no result: 1,213 s on 16 vCPUs (AMD EPYC)."]}